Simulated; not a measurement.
{"formula": "Mg2Ge3O8", "space_group": "C2/m", "property": "shifts of the vibrations at Γ with pressure", "method": {"name": "harmonic modes at Γ, from force constants by perturbation theory in r²SCAN, in cells with 2% less and more volume, with the shape and atoms relaxed", "program": "The DFT code, with our own scripts for the modes and their slopes", "known_error": "In our tests on 14 insulators without moments, half of 62 measured slopes, all under 10 cm⁻¹ per GPa, were met within 0.4, and nine in ten within 1.1."}, "notes": ["A Grüneisen parameter is −d ln ν/d ln V, and a slope is that times the frequency over the bulk modulus, both at zero pressure and 0 K.", "Polar modes are taken at their transverse frequencies.", "In our tests, two codes' Grüneisen parameters differed by up to 0.15 for lines above 170 cm⁻¹, and mostly by up to 0.4 for those from 90 to 150, and none under 90 was compared.", "The cell's angles change too, so the axes' changes needn't add up to the volume's.", "The remaining notes are on the crystal's structure and ground state.", "The gap in r²SCAN is typically 20 to 30% too narrow, by our tests."], "values": {"highest_mode_slope_cm-1_per_GPa": 4.7, "highest_mode_gruneisen_parameter": 0.96, "least_gruneisen_parameter_of_modes_from_50_cm-1": 0.59, "modes": [{"frequency_cm-1": 176, "symmetry": "Bg", "allowed_in": "Raman", "gruneisen_parameter": 0.59, "slope_cm-1_per_GPa": 0.7, "kinetic_energy_and_motion": "Ge 87%"}, {"frequency_cm-1": 205, "symmetry": "Bu", "allowed_in": "infrared", "gruneisen_parameter": 0.99, "slope_cm-1_per_GPa": 1.3, "kinetic_energy_and_motion": "Ge 91%"}, {"frequency_cm-1": 218, "symmetry": "Au", "allowed_in": "infrared", "gruneisen_parameter": 0.66, "slope_cm-1_per_GPa": 0.9, "kinetic_energy_and_motion": "Ge 64%, Mg 25%"}, {"frequency_cm-1": 231, "symmetry": "Ag", "allowed_in": "Raman", "gruneisen_parameter": 0.75, "slope_cm-1_per_GPa": 1.1, "kinetic_energy_and_motion": "Mg 76%, O 24%"}, {"frequency_cm-1": 234, "symmetry": "Bg", "allowed_in": "Raman", "gruneisen_parameter": 1.0, "slope_cm-1_per_GPa": 1.5, "kinetic_energy_and_motion": "Ge 83%"}, {"frequency_cm-1": 261, "symmetry": "Bu", "allowed_in": "infrared", "gruneisen_parameter": 1.07, "slope_cm-1_per_GPa": 1.8, "kinetic_energy_and_motion": "Mg 73%, Ge 20%"}, {"frequency_cm-1": 281, "symmetry": "Au", "allowed_in": "infrared", "gruneisen_parameter": 1.39, "slope_cm-1_per_GPa": 2.5, "kinetic_energy_and_motion": "Ge 45%, Mg 45%"}, {"frequency_cm-1": 300, "symmetry": "Ag", "allowed_in": "Raman", "gruneisen_parameter": 1.42, "slope_cm-1_per_GPa": 2.7, "kinetic_energy_and_motion": "O 50%, Mg 45%"}, {"frequency_cm-1": 314, "symmetry": "Bu", "allowed_in": "infrared", "gruneisen_parameter": 1.16, "slope_cm-1_per_GPa": 2.3, "kinetic_energy_and_motion": "O 50%, Mg 36%"}, {"frequency_cm-1": 326, "symmetry": "Bg", "allowed_in": "Raman", "gruneisen_parameter": 1.92, "slope_cm-1_per_GPa": 4.0, "kinetic_energy_and_motion": "O 88%; stretches Mg–O"}, {"frequency_cm-1": 333, "symmetry": "Ag", "allowed_in": "Raman", "gruneisen_parameter": 0.92, "slope_cm-1_per_GPa": 1.9, "kinetic_energy_and_motion": "Mg 47%, O 35%, Ge 18%"}, {"frequency_cm-1": 370, "symmetry": "Bu", "allowed_in": "infrared", "gruneisen_parameter": 1.21, "slope_cm-1_per_GPa": 2.8, "kinetic_energy_and_motion": "O 52%, Mg 26%, Ge 22%"}, {"frequency_cm-1": 388, "symmetry": "Bg", "allowed_in": "Raman", "gruneisen_parameter": 1.15, "slope_cm-1_per_GPa": 2.8, "kinetic_energy_and_motion": "Mg 75%; stretches Mg–O"}, {"frequency_cm-1": 391, "symmetry": "Bg", "allowed_in": "Raman", "gruneisen_parameter": 1.15, "slope_cm-1_per_GPa": 2.8, "kinetic_energy_and_motion": "O 88%; stretches Ge–O"}, {"frequency_cm-1": 393, "symmetry": "Bu", "allowed_in": "infrared", "gruneisen_parameter": 1.18, "slope_cm-1_per_GPa": 2.9, "kinetic_energy_and_motion": "O 56%, Ge 39%"}, {"frequency_cm-1": 394, "symmetry": "Au", "allowed_in": "infrared", "gruneisen_parameter": 1.95, "slope_cm-1_per_GPa": 4.8, "kinetic_energy_and_motion": "O 89%; stretches Mg–O"}, {"frequency_cm-1": 403, "symmetry": "Ag", "allowed_in": "Raman", "gruneisen_parameter": 1.1, "slope_cm-1_per_GPa": 2.8, "kinetic_energy_and_motion": "Ge 41%, O 39%, Mg 20%"}, {"frequency_cm-1": 438, "symmetry": "Au", "allowed_in": "infrared", "gruneisen_parameter": 1.34, "slope_cm-1_per_GPa": 3.7, "kinetic_energy_and_motion": "O 71%, Ge 26%; stretches Ge–O"}, {"frequency_cm-1": 447, "symmetry": "Bu", "allowed_in": "infrared", "gruneisen_parameter": 1.21, "slope_cm-1_per_GPa": 3.4, "kinetic_energy_and_motion": "O 76%, Mg 16%; stretches Ge–O and Mg–O"}, {"frequency_cm-1": 448, "symmetry": "Bg", "allowed_in": "Raman", "gruneisen_parameter": 1.4, "slope_cm-1_per_GPa": 4.0, "kinetic_energy_and_motion": "O 98%; stretches Ge–O"}, {"frequency_cm-1": 449, "symmetry": "Ag", "allowed_in": "Raman", "gruneisen_parameter": 1.07, "slope_cm-1_per_GPa": 3.0, "kinetic_energy_and_motion": "O 71%, Ge 20%"}, {"frequency_cm-1": 457, "symmetry": "Bu", "allowed_in": "infrared", "gruneisen_parameter": 0.77, "slope_cm-1_per_GPa": 2.2, "kinetic_energy_and_motion": "O 46%, Ge 46%"}, {"frequency_cm-1": 490, "symmetry": "Au", "allowed_in": "infrared", "gruneisen_parameter": 1.43, "slope_cm-1_per_GPa": 4.4, "kinetic_energy_and_motion": "O 99%; stretches Ge–O"}, {"frequency_cm-1": 519, "symmetry": "Ag", "allowed_in": "Raman", "gruneisen_parameter": 1.08, "slope_cm-1_per_GPa": 3.5, "kinetic_energy_and_motion": "O 99%; stretches Ge–O"}, {"frequency_cm-1": 553, "symmetry": "Bg", "allowed_in": "Raman", "gruneisen_parameter": 1.38, "slope_cm-1_per_GPa": 4.8, "kinetic_energy_and_motion": "O 94%; stretches Ge–O"}, {"frequency_cm-1": 561, "symmetry": "Bu", "allowed_in": "infrared", "gruneisen_parameter": 1.1, "slope_cm-1_per_GPa": 3.9, "kinetic_energy_and_motion": "O 70%, Ge 24%; stretches Ge–O"}, {"frequency_cm-1": 572, "symmetry": "Au", "allowed_in": "infrared", "gruneisen_parameter": 1.23, "slope_cm-1_per_GPa": 4.5, "kinetic_energy_and_motion": "O 92%; stretches Ge–O"}, {"frequency_cm-1": 572, "symmetry": "Ag", "allowed_in": "Raman", "gruneisen_parameter": 0.83, "slope_cm-1_per_GPa": 3.0, "kinetic_energy_and_motion": "O 89%"}, {"frequency_cm-1": 606, "symmetry": "Bu", "allowed_in": "infrared", "gruneisen_parameter": 0.98, "slope_cm-1_per_GPa": 3.8, "kinetic_energy_and_motion": "O 93%; stretches Ge–O"}, {"frequency_cm-1": 643, "symmetry": "Ag", "allowed_in": "Raman", "gruneisen_parameter": 0.74, "slope_cm-1_per_GPa": 3.0, "kinetic_energy_and_motion": "O 99%; stretches Ge–O"}, {"frequency_cm-1": 650, "symmetry": "Au", "allowed_in": "infrared", "gruneisen_parameter": 0.84, "slope_cm-1_per_GPa": 3.4, "kinetic_energy_and_motion": "O 97%; stretches Ge–O"}, {"frequency_cm-1": 652, "symmetry": "Bg", "allowed_in": "Raman", "gruneisen_parameter": 1.1, "slope_cm-1_per_GPa": 4.5, "kinetic_energy_and_motion": "O 97%; stretches Ge–O"}, {"frequency_cm-1": 657, "symmetry": "Bu", "allowed_in": "infrared", "gruneisen_parameter": 1.15, "slope_cm-1_per_GPa": 4.8, "kinetic_energy_and_motion": "O 82%, Ge 16%; stretches Ge–O and Mg–O"}, {"frequency_cm-1": 699, "symmetry": "Ag", "allowed_in": "Raman", "gruneisen_parameter": 0.91, "slope_cm-1_per_GPa": 4.0, "kinetic_energy_and_motion": "O 99%; stretches Ge–O and Mg–O"}, {"frequency_cm-1": 700, "symmetry": "Bu", "allowed_in": "infrared", "gruneisen_parameter": 0.76, "slope_cm-1_per_GPa": 3.4, "kinetic_energy_and_motion": "O 97%; stretches Ge–O"}, {"frequency_cm-1": 770, "symmetry": "Ag", "allowed_in": "Raman", "gruneisen_parameter": 0.96, "slope_cm-1_per_GPa": 4.7, "kinetic_energy_and_motion": "O 96%; stretches Ge–O and Mg–O"}], "bulk_modulus_GPa": 158, "percent_change_of_axes_for_1_percent_of_volume": {"a": 0.39, "b": 0.28, "c": 0.28}}, "structure": {"cell": {"a": 9.912, "b": 5.691, "c": 4.882, "beta": 102.67}, "sites": [["Mg", "4i", 0.2874, 0, 0.8953], ["Ge", "2a", 0, 0, 0], ["Ge", "4h", 0, 0.2603, 0.5], ["O", "4i", 0.0999, 0, 0.3728], ["O", "4i", 0.3946, 0, 0.5992], ["O", "8j", 0.1135, 0.2262, 0.8697]], "relaxed_in": "r²SCAN", "starting_structure": "a calculated one from the Alexandria database"}, "ground_state": {"method": "r²SCAN", "program": "dft", "energy_above_hull_meV_per_atom": 37, "magnetic_order": "none"}, "notes_on_the_results": {"notes": ["A separate calculation of its harmonic spectrum, by frozen waves, found no imaginary mode at its own wavevectors."]}, "run_times": {"this_property": ["r²SCAN relaxation in a fixed cell, 7 runs (13 atoms, 320 k-points): from 9 s (2 steps) to 37 s (5 steps) on 16 vCPUs (AMD EPYC), summing to 1.8 min.", "r²SCAN DFPT Γ-point phonons with their ground state, 3 runs (13 atoms, 64 k-points): 15 to 16 s each on 16 vCPUs, summing to 46 s.", "Together these used 42 vCPU-minutes."]}}